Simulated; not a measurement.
{"material": "amorphous Ge₂₅P₆Se₆₉", "family": "selector and phase-change alloys", "design": {"base": "Se", "second": "P", "second_percent": 6, "third": "Ge", "third_percent": 25, "fourth": null, "fourth_percent": 0}, "nominal_atomic_percent": {"Ge": 25.0, "P": 6.0, "Se": 69.0}, "method": "One cell of this glass, which learned potentials quenched from the melt and DFT then relaxed. One cell's values scatter about the glass's. The melts were cooled under a load, which was chosen to bring six trial glasses near their measured densities. So fast a quench leaves more disorder than a real glass has, and the composition may really crystallise or unmix. VASP then calculated the cells in r²SCAN+rVV10 at one k-point, without spin. A cell counts as relaxed if no force is over 0.15 eV/Å. A learned potential proposes how the ions follow a strain or a field, and directions in which it slides are pinned. That can leave one cell's modulus a fifth too high. The moduli are Voigt's averages, an upper bound. Neighbours are counted within 0.4 Å of the sum of their covalent radii but not across four-membered rings, and their means are over the atoms. The mean bond length averages each kind of bond's median. The formation energy is from the elements' crystals and molecules, whose runs had their own cutoff and k-meshes, with no correction. The electrons' responses are plain r²SCAN's. The spectrum is of independent electrons on a finer mesh, with the empty bands raised by HSE06's shift. Tauc's line is fitted where α is 100,000 to 400,000 per cm. The index is at 1550 nm, from that spectrum alone. The index leaves out the defects' absorption, below the Tauc gap or under 0.25 eV in r²SCAN. A nearly gapless cell's index can be a fifth from the others'.", "check_against_measurements": {"summary": "Against measurements on chalcogenide films and glasses, this method's mean error, and its root-mean-square error in a change, were: density 3% low and 4% (32 cases, and 1 with no value); Young's modulus 14% low and 20% (32 cases); index 7% high and 11% (18 cases); dielectric constant κ 4% high and 24% (8 cases, and 2 with no value); Tauc gap 22% low and 29% (27 cases). Over amorphous materials of all sorts, they were 1% high and 2% for 50 bond lengths, and 1% high and 13% for 53 coordination numbers. Between like materials the Tauc gap did no better than predicting no change. There were too few cases to judge dielectric constant κ. No formation energy or thermal conductivity was compared.", "properties": {"density": {"bar": "met", "least_change_taken_as_resolved": "10%"}, "Young's modulus": {"bar": "missed, with an error in a change of 20%, against a bar of 13% and 44% for predicting no change", "least_change_taken_as_resolved": "22%"}, "refractive index": {"bar": "missed, with an error in a change of 11%, against a bar of 3.5% and 22% for predicting no change", "least_change_taken_as_resolved": "13%"}, "mean bond length": {"bar": "missed, with an error in a change of 2.7% among films, against a bar of 2% and 22% for predicting no change", "least_change_taken_as_resolved": "4%"}, "mean coordination number": {"bar": "missed, with an error in a change of 13% (15% among films), against a bar of 10% and 69% for predicting no change", "least_change_taken_as_resolved": "17%"}}, "failed": {"Tauc gap, between like materials": "an error in a change of 29%, against a bar of 9% and 24% for predicting no change"}}, "atoms_in_the_cell": {"Ge": 25, "P": 6, "Se": 69}, "density_g_per_cm3": 4.109, "youngs_modulus_gpa": 13.754, "mean_coordination": 2.56, "mean_bond_length_angstrom": 2.366, "formation_energy_ev_per_atom": -0.15, "static_dielectric_constant": 7.772, "refractive_index": 2.483, "tauc_gap_ev": 1.689, "bulk_modulus_gpa": 10.22, "shear_modulus_gpa": 5.391, "electronic_dielectric_constant": 6.049, "hse06_gap_between_levels_at_gamma_ev": 1.972, "failures": [], "structure_from_the_learned_potential": {"cubic_cell_side_angstrom": 14.432, "positions_angstrom": {"Ge": [[5.865, 9.896, 13.979], [5.5, 2.685, 0.945], [4.349, 1.544, 7.413], [11.21, 13.129, 10.405], [13.496, 13.175, 13.036], [11.904, 7.335, 12.951], [10.85, 5.788, 9.677], [0.783, 6.673, 12.013], [8.555, 9.337, 8.066], [5.182, 13.163, 12.791], [3.918, 11.192, 4.44], [5.304, 4.283, 9.536], [14.367, 1.33, 6.13], [13.293, 9.496, 4.346], [11.821, 3.757, 6.896], [2.492, 6.179, 9.66], [9.616, 9.832, 4.745], [0.736, 6.863, 2.9], [6.254, 9.432, 3.465], [6.481, 10.315, 10.295], [9.732, 6.254, 0.348], [10.972, 2.167, 9.819], [8.175, 3.913, 2.617], [5.896, 2.097, 4.501], [1.128, 4.713, 0.716]], "P": [[2.879, 3.061, 6.344], [11.457, 12.387, 2.765], [12.526, 1.399, 4.555], [4.093, 11.993, 1.237], [8.248, 4.542, 11.98], [5.301, 13.81, 9.626]], "Se": [[12.223, 11.036, 1.078], [4.524, 11.876, 10.767], [8.89, 2.036, 1.306], [11.331, 8.178, 4.468], [0.957, 12.218, 5.9], [12.678, 0.527, 9.916], [12.209, 1.184, 0.862], [13.755, 10.675, 10.502], [11.365, 6.047, 7.357], [14.261, 12.085, 0.576], [3.381, 13.666, 14.234], [14.017, 3.121, 7.636], [12.191, 4.037, 10.548], [3.544, 10.133, 14.39], [6.957, 12.037, 13.81], [5.769, 0.619, 11.531], [12.645, 11.756, 4.647], [13.799, 1.02, 2.71], [5.563, 0.205, 5.878], [8.766, 10.772, 10.179], [11.285, 12.433, 12.669], [7.022, 8.748, 1.283], [9.233, 1.511, 11.236], [2.02, 2.565, 1.197], [1.937, 1.545, 4.897], [6.012, 9.793, 8.095], [5.278, 0.952, 2.519], [13.519, 1.136, 13.4], [8.094, 2.981, 4.786], [4.031, 8.84, 4.01], [7.359, 2.153, 13.976], [7.788, 8.263, 4.831], [11.491, 7.856, 10.653], [10.05, 2.412, 7.679], [9.48, 11.205, 2.768], [0.594, 6.611, 5.298], [0.506, 12.567, 11.175], [3.642, 2.93, 13.947], [8.955, 13.83, 10.12], [3.534, 6.867, 7.672], [14.376, 13.722, 7.377], [3.246, 0.139, 9.017], [5.967, 4.27, 11.825], [0.109, 9.057, 2.373], [3.217, 11.766, 6.624], [9.457, 11.181, 6.646], [5.667, 6.479, 8.595], [2.487, 12.261, 2.827], [10.935, 0.107, 4.999], [9.634, 5.769, 2.662], [6.309, 2.472, 8.408], [0.163, 6.535, 9.71], [10.466, 8.485, 0.007], [12.069, 11.377, 8.995], [0.488, 8.851, 5.999], [4.45, 3.96, 5.031], [8.489, 5.589, 9.922], [14.075, 8.174, 13.407], [2.607, 6.419, 1.475], [6.129, 8.643, 11.964], [11.405, 5.095, 13.587], [3.004, 3.86, 9.877], [6.022, 4.71, 2.036], [13.694, 5.212, 2.053], [7.683, 6.057, 13.613], [6.2, 11.729, 4.057], [0.598, 4.457, 12.845], [3.037, 7.299, 11.71], [11.93, 3.598, 4.522]]}}, "structure_relaxed_by_dft": {"cubic_cell_side_angstrom": 14.44, "positions_angstrom": {"Ge": [[5.874, 9.939, 14.046], [5.476, 2.587, 0.881], [4.309, 1.414, 7.425], [11.171, 13.145, 10.375], [13.399, 13.322, 13.026], [11.967, 7.288, 13.011], [10.834, 5.811, 9.691], [0.826, 6.706, 11.944], [8.672, 9.313, 8.107], [5.166, 13.219, 12.844], [3.951, 11.269, 4.425], [5.324, 4.146, 9.534], [14.335, 1.385, 6.131], [13.348, 9.542, 4.327], [11.809, 3.833, 6.897], [2.502, 6.115, 9.578], [9.685, 9.93, 4.769], [0.832, 6.921, 2.904], [6.316, 9.499, 3.451], [6.582, 10.266, 10.368], [9.773, 6.196, 0.395], [10.914, 2.174, 9.785], [8.145, 3.82, 2.62], [5.845, 2.03, 4.479], [1.164, 4.755, 0.694]], "P": [[2.879, 2.98, 6.387], [11.543, 12.44, 2.742], [12.522, 1.466, 4.535], [4.026, 12.035, 1.244], [8.259, 4.554, 11.949], [5.284, 13.731, 9.639]], "Se": [[12.271, 11.053, 1.084], [4.579, 11.842, 10.874], [8.755, 1.815, 1.446], [11.361, 8.257, 4.385], [0.993, 12.269, 5.889], [12.639, 0.547, 9.884], [12.121, 1.292, 0.914], [13.761, 10.778, 10.602], [11.356, 6.125, 7.377], [14.231, 12.231, 0.531], [3.325, 13.693, 14.272], [13.994, 3.18, 7.655], [12.106, 4.035, 10.582], [3.537, 10.151, 0.016], [6.933, 12.099, 13.924], [5.708, 0.614, 11.489], [12.712, 11.815, 4.638], [13.809, 1.174, 2.691], [5.497, 0.115, 5.834], [8.875, 10.63, 10.295], [11.199, 12.52, 12.662], [7.059, 8.752, 1.3], [9.127, 1.464, 11.122], [2.002, 2.569, 1.119], [1.924, 1.548, 4.892], [6.122, 9.731, 8.173], [5.145, 0.909, 2.508], [13.331, 1.29, 13.399], [8.061, 2.873, 4.786], [4.096, 8.908, 4.02], [7.38, 1.977, 14.004], [7.855, 8.356, 4.841], [11.639, 7.81, 10.696], [10.013, 2.506, 7.645], [9.501, 11.366, 2.846], [0.583, 6.66, 5.294], [0.448, 12.738, 11.201], [3.631, 2.879, 13.868], [8.941, 13.854, 9.909], [3.579, 6.673, 7.56], [14.372, 13.769, 7.369], [3.208, 14.411, 8.991], [5.975, 4.302, 11.819], [0.154, 9.096, 2.346], [3.23, 11.721, 6.624], [9.532, 11.219, 6.717], [5.697, 6.301, 8.525], [2.45, 12.31, 2.849], [10.908, 0.172, 4.897], [9.6, 5.691, 2.705], [6.287, 2.24, 8.496], [0.162, 6.49, 9.655], [10.502, 8.432, 0.042], [12.107, 11.39, 9.009], [0.496, 8.898, 6.016], [4.469, 3.903, 5.119], [8.471, 5.815, 10.018], [14.141, 8.194, 13.377], [2.682, 6.435, 1.428], [6.184, 8.646, 12.082], [11.488, 5.052, 13.682], [3.02, 3.789, 9.907], [5.989, 4.599, 2.024], [13.798, 5.228, 2.123], [7.723, 5.935, 13.689], [6.234, 11.818, 3.959], [0.609, 4.51, 12.827], [3.088, 7.31, 11.574], [11.866, 3.66, 4.527]]}}, "run_times": ["melt and quench on a learned NEP in LAMMPS, and an anneal on PET-MAD-S 1.6, 6 runs (100 atoms): 729 to 1,016 s each on 4 vCPUs (AMD EPYC, Intel Xeon).", "r²SCAN+rVV10 relaxation in VASP, 6 runs (100 atoms): 513 to 3,297 s each on 16 vCPUs (AMD EPYC, Intel Xeon).", "r²SCAN response to a field in VASP, 4 runs (100 atoms): 1,672 to 2,158 s each on 16 vCPUs (AMD EPYC, Intel Xeon).", "r²SCAN+rVV10 force constants in VASP, 4 runs (100 atoms): 520 to 640 s each on 16 vCPUs (AMD EPYC, Intel Xeon).", "r²SCAN+rVV10 elastic constants in VASP, 6 runs (100 atoms): 613 to 1,649 s each on 16 vCPUs (AMD EPYC).", "HSE06 levels in VASP, 4 runs (100 atoms): 154 to 266 s each on 16 vCPUs (AMD EPYC).", "r²SCAN optical spectrum in VASP, 4 runs (100 atoms): 566 to 1,015 s each on 16 vCPUs (AMD EPYC)."]}